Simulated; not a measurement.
{"formula": "Ho3Cu4Sn4", "space_group": "Immm", "property": "Mössbauer parameters", "of": {"nucleus": "119Sn"}, "method": {"name": "r²SCAN", "program": "our DFT code", "known_error": "In our tests its isomer shifts missed 27 measured ones by 0.12 mm/s on average, and its splittings were typically a quarter off, and too large for tin(II)."}, "notes": ["The parameters are for atoms at rest. Velocities are for the γ ray of 23.87 keV. The splitting has the sign of eQVzz, for the excited level's tabulated quadrupole moment Q of −132 mb (Stone, IAEA, INDC(NDS)-0833, 2021). A site's number counts its element's sites in the structure's order.", "The isomer shift is against CaSnO₃ or SnO₂, from the density at the nucleus by a straight line that is fitted to the measured shifts of 27 sites. How well it ranks similar crystals hasn't been tested. Any hyperfine field from the 4f moments of Ho is left out.", "Spin–orbit coupling is left out, which can move the gradients at and beside Sn. In our tests it moved some heavy elements' by next to nothing, and Bi's in Bi₂Se₃ by over half.", "The remaining notes are on the crystal's structure and ground state.", "Ho is calculated as trivalent, with its 4f electrons held in the core, so their moment and levels are left out. Its PAW file is pslibrary's, regenerated with an added f projector that was set by agreement with VASP.", "r²SCAN puts grey tin, the reference for Sn, about 0.1 eV per atom too far below white tin, the metal (against the real difference in Mehl et al., arXiv:2010.07168). So a metal's formation energy can be about 0.1 eV too high for each Sn atom, as our fit to measured intermetallics also finds, with a wide scatter. That changes its energy above the hull only where elemental Sn is a competing phase.", "The ground state's values with spin–orbit coupling are our DFT code's without it, plus the changes that VASP finds in r²SCAN, since our DFT code can't add it with our PAW files that hold 4f electrons in the core."], "values": {"sites": {"Sn1": {"isomer_shift_mm_per_s": 1.75, "quadrupole_splitting_mm_per_s": -0.91, "Vzz_1e21_V_per_m2": 10.7, "asymmetry": 0.43, "Vzz_axis": "along b (towards a neighbouring Sn)"}, "Sn2": {"isomer_shift_mm_per_s": 1.57, "quadrupole_splitting_mm_per_s": -0.95, "Vzz_1e21_V_per_m2": 10.9, "asymmetry": 0.56, "Vzz_axis": "along b"}}, "mean_isomer_shift_mm_per_s": 1.66}, "structure": {"cell": {"a": 4.425, "b": 6.903, "c": 14.577}, "sites": [["Ho", "2a", 0, 0, 0], ["Ho", "4j", 0.5, 0, 0.3684], ["Cu", "8l", 0, 0.3125, 0.3291], ["Sn", "4h", 0, 0.2029, 0.5], ["Sn", "4i", 0, 0, 0.2163]], "relaxed_in": "r²SCAN", "starting_structure": "a calculated one from the Materials Project"}, "ground_state": {"method": "r²SCAN", "program": "our DFT code", "energy_above_hull_meV_per_atom": 10, "magnetic_order_without_4f_moments": "none"}, "notes_on_the_results": {"notes": ["By Löwdin's projections, Sn1's valence shell holds 1.33 s and 3.21 p electrons, of which the p orbital along the axis of Vzz holds 0.93 electrons, and the two across it 1.14 each on average; Sn2's valence shell holds 1.40 s and 3.45 p electrons, of which the p orbital along the axis of Vzz holds 1.09 electrons, and the two across it 1.18 each on average. These counts move charge from anions to cations, so they compare only between sites with like neighbours, and to about 0.03 electron. In our tests such counts followed large changes of a gradient, but not always those of about 10%. In a few test crystals an s electron was worth about +3.6 mm/s of shift, and a p electron −0.4."]}, "run_times": {"this_property": ["Our DFT code, r²SCAN single point with electric field gradients (11 atoms, 960 k-points): 21 s on 16 vCPUs (AMD EPYC).", "Our DFT code, r²SCAN single point with electric field gradients (11 atoms, 432 k-points): 33 s on 4 vCPUs (AMD EPYC).", "Our DFT code, r²SCAN single point (11 atoms, 432 k-points): 51 s on 4 vCPUs (AMD EPYC).", "Together these used 11 vCPU-minutes."]}}